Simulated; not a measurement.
{"formula": "CsGaH4", "space_group": "Pnma", "property": "phonon spectrum", "method": {"name": "harmonic phonons by finite displacements in r²SCAN", "program": "The DFT code for the forces and phonopy 4.13 for the interpolation, with our own scripts for the force constants and sums", "known_error": "In our tests of r²SCAN on insulators without moments, the highest optical frequency at Γ, without any longitudinal shift, was typically 1.3% from the measured one (91 crystals) and the entropy at 298 K 1.2% (62), with nine in ten within about 6 and 4%, but one soft polar mode was 30% too low."}, "notes": ["The force constants are from frozen waves at 8 distinct wavevectors, on a superlattice that is at least 11 Å across.", "The LO–TO splitting is from Born charges and ε∞ found by perturbation theory with r²SCAN.", "The optical frequencies at Γ are without the shift of the longitudinal modes.", "The sums over the modes are given whether or not the crystal survives to each temperature, and leave out anharmonicity and thermal expansion.", "An instability between the calculated wavevectors could be missed, as could a weak one to a uniform strain.", "The Debye temperature is that of a Debye spectrum with the same mean frequency, and can lie far from the usual one, which rests on the sound waves.", "The dispersion's lines are in the reciprocal axes of the conventional cell, and run from Γ up to the wave that doubles the primitive cell. A point with * is interpolated, which is least sure for the lowest branches, and can make a real mode imaginary. At ζ = 0 the longitudinal modes have their shift for that direction.", "Wavevectors q are in the reciprocal axes of the conventional cell.", "The remaining notes are on the crystal's structure and ground state.", "The gap in r²SCAN is typically 20 to 30% too narrow, by our tests."], "caution": "Some of these results are doubtful; see the notes after them.", "structure": {"cell": {"a": 9.974, "b": 5.839, "c": 7.95}, "sites": [["Cs", "4c", 0.1966, 0.25, 0.1517], ["Ga", "4c", 0.0405, 0.25, 0.704], ["H", "4c", 0.1323, 0.25, 0.5416], ["H", "4c", 0.3853, 0.25, 0.8385], ["H", "8d", 0.0735, 0.0298, 0.815]], "relaxed_in": "r²SCAN", "starting_structure": "a calculated one from the Open Quantum Materials Database"}, "values": {"has_imaginary_modes": null, "highest_frequency_cm-1": 1858, "optical_frequencies_at_gamma_cm-1": [16, 35, 38, 42, 44, 46, 49, 57, 60, 66, 67, 70, 72, 74, 75, 77, 78, 78, 80, 80, 80, 238, 255, 270, 270, 276, 276, 289, 290, 304, 313, 319, 337, 709, 713, 720, 725, 732, 732, 736, 753, 755, 766, 792, 801, 815, 819, 820, 826, 827, 828, 829, 829, 1760, 1760, 1768, 1770, 1780, 1780, 1790, 1798, 1807, 1816, 1821, 1843, 1846, 1848, 1849, 1850], "highest_longitudinal_frequency_at_gamma_cm-1": 1858, "frequencies_at_zone_boundary_cm-1": {"q = (1/2, 0, 0)": [19, 19, 27, 27, 38, 38, 41, 41, 43, 43, 50, 50, 66, 66, 71, 71, 77, 77, 77, 77, 79, 79, 93, 93, 258, 258, 269, 269, 272, 272, 284, 284, 308, 308, 328, 328, 711, 711, 727, 727, 732, 732, 748, 748, 777, 777, 808, 808, 818, 818, 827, 827, 828, 828, 829, 829, 1760, 1760, 1769, 1769, 1782, 1782, 1794, 1794, 1815, 1815, 1844, 1844, 1846, 1846, 1853, 1853], "q = (0, 0, 1/2)": [20, 20, 21, 21, 41, 41, 45, 45, 49, 49, 58, 58, 65, 65, 70, 70, 74, 74, 77, 77, 78, 78, 85, 85, 243, 243, 268, 268, 284, 284, 285, 285, 304, 304, 334, 334, 713, 713, 730, 730, 730, 730, 755, 755, 768, 768, 806, 806, 818, 818, 825, 825, 825, 825, 830, 830, 1762, 1762, 1768, 1768, 1786, 1786, 1804, 1804, 1811, 1811, 1834, 1834, 1847, 1847, 1853, 1853], "q = (0, 1/2, 0)": [31, 31, 33, 33, 38, 38, 41, 41, 45, 45, 55, 55, 59, 59, 74, 74, 76, 76, 78, 78, 80, 80, 81, 81, 240, 240, 266, 266, 298, 298, 299, 299, 313, 313, 323, 323, 724, 724, 726, 726, 749, 749, 758, 758, 771, 771, 779, 779, 816, 816, 816, 816, 826, 826, 835, 835, 1777, 1777, 1778, 1778, 1784, 1784, 1796, 1796, 1812, 1812, 1828, 1828, 1845, 1845, 1849, 1849], "q = (1/2, 0, 1/2)": [31, 31, 32, 32, 34, 34, 36, 36, 50, 50, 54, 54, 67, 67, 73, 73, 76, 76, 78, 78, 80, 80, 83, 83, 251, 251, 268, 268, 278, 278, 285, 285, 306, 306, 332, 332, 713, 713, 730, 730, 734, 734, 753, 753, 773, 773, 804, 804, 818, 818, 824, 824, 825, 825, 830, 830, 1762, 1762, 1768, 1768, 1791, 1791, 1794, 1794, 1815, 1815, 1834, 1834, 1847, 1847, 1854, 1854], "q = (0, 1/2, 1/2)": [33, 33, 39, 39, 40, 40, 43, 43, 45, 45, 57, 57, 65, 65, 67, 67, 71, 71, 76, 76, 79, 79, 82, 82, 246, 246, 272, 272, 294, 294, 296, 296, 306, 306, 322, 322, 718, 718, 720, 720, 741, 741, 765, 765, 771, 771, 788, 788, 814, 814, 819, 819, 827, 827, 836, 836, 1773, 1773, 1775, 1775, 1781, 1781, 1802, 1802, 1815, 1815, 1825, 1825, 1845, 1845, 1852, 1852], "q = (1/2, 1/2, 0)": [34, 34, 34, 34, 38, 38, 38, 38, 51, 51, 51, 51, 69, 69, 69, 69, 74, 74, 74, 74, 80, 80, 80, 80, 254, 254, 254, 254, 300, 300, 300, 300, 316, 316, 316, 316, 727, 727, 727, 727, 757, 757, 757, 757, 771, 771, 771, 771, 815, 815, 815, 815, 832, 832, 832, 832, 1781, 1781, 1781, 1781, 1784, 1784, 1784, 1784, 1823, 1823, 1823, 1823, 1847, 1847, 1847, 1847], "q = (1/2, 1/2, 1/2)": [38, 38, 38, 38, 41, 41, 41, 41, 53, 53, 53, 53, 68, 68, 68, 68, 71, 71, 71, 71, 80, 80, 80, 80, 260, 260, 260, 260, 294, 294, 294, 294, 314, 314, 314, 314, 720, 720, 720, 720, 757, 757, 757, 757, 776, 776, 776, 776, 815, 815, 815, 815, 833, 833, 833, 833, 1774, 1774, 1774, 1774, 1792, 1792, 1792, 1792, 1821, 1821, 1821, 1821, 1848, 1848, 1848, 1848]}, "dispersion_cm-1": {"(ζ, 0, 0)": {"ζ = 0": [0, 0, 0, 16, 35, 38, 42, 44, 46, 50, 57, 60, 66, 67, 70, 74, 75, 75, 78, 79, 80, 80, 80, 97, 238, 255, 270, 270, 276, 276, 289, 290, 304, 313, 319, 337, 709, 713, 725, 731, 732, 732, 736, 753, 766, 792, 801, 811, 815, 819, 826, 827, 828, 828, 829, 829, 1760, 1760, 1768, 1770, 1780, 1786, 1790, 1798, 1807, 1821, 1843, 1843, 1848, 1849, 1850, 1854], "ζ = 1/4*": [10, 14, 18, 25, 35, 37, 38, 42, 45, 50, 53, 59, 62, 68, 69, 73, 75, 75, 79, 79, 79, 79, 87, 96, 244, 260, 269, 269, 271, 279, 284, 288, 306, 311, 322, 334, 709, 712, 726, 729, 732, 732, 741, 752, 769, 787, 804, 810, 816, 819, 826, 827, 828, 828, 829, 829, 1760, 1760, 1768, 1770, 1780, 1785, 1791, 1797, 1810, 1819, 1843, 1845, 1847, 1848, 1852, 1854], "ζ = 1/2": [19, 19, 27, 27, 38, 38, 41, 41, 43, 43, 50, 50, 66, 66, 71, 71, 77, 77, 77, 77, 79, 79, 93, 93, 258, 258, 269, 269, 272, 272, 284, 284, 308, 308, 328, 328, 711, 711, 727, 727, 732, 732, 748, 748, 777, 777, 808, 808, 818, 818, 827, 827, 828, 828, 829, 829, 1760, 1760, 1769, 1769, 1782, 1782, 1794, 1794, 1815, 1815, 1844, 1844, 1846, 1846, 1853, 1853]}, "(0, ζ, 0)": {"ζ = 0": [0, 0, 0, 16, 35, 38, 42, 44, 46, 49, 57, 60, 66, 67, 72, 75, 75, 77, 78, 79, 80, 80, 80, 94, 238, 255, 270, 270, 276, 276, 289, 290, 304, 313, 319, 337, 713, 720, 725, 732, 732, 736, 753, 755, 766, 784, 792, 801, 815, 819, 820, 826, 827, 828, 829, 830, 1760, 1768, 1770, 1780, 1780, 1790, 1798, 1802, 1807, 1816, 1821, 1843, 1846, 1848, 1849, 1850], "ζ = 1/4*": [17, 24, 24, 33, 36, 40, 40, 43, 43, 50, 51, 55, 64, 67, 70, 75, 76, 77, 77, 78, 79, 79, 80, 90, 238, 248, 267, 271, 282, 284, 298, 299, 304, 316, 319, 332, 718, 721, 724, 733, 738, 745, 753, 758, 762, 783, 784, 792, 815, 817, 817, 819, 827, 828, 832, 836, 1767, 1771, 1774, 1781, 1785, 1786, 1793, 1802, 1809, 1815, 1822, 1841, 1844, 1846, 1849, 1850], "ζ = 1/2": [31, 31, 33, 33, 38, 38, 41, 41, 45, 45, 55, 55, 59, 59, 74, 74, 76, 76, 78, 78, 80, 80, 81, 81, 240, 240, 266, 266, 298, 298, 299, 299, 313, 313, 323, 323, 724, 724, 726, 726, 749, 749, 758, 758, 771, 771, 779, 779, 816, 816, 816, 816, 826, 826, 835, 835, 1777, 1777, 1778, 1778, 1784, 1784, 1796, 1796, 1812, 1812, 1828, 1828, 1845, 1845, 1849, 1849]}, "(0, 0, ζ)": {"ζ = 0": [0, 0, 0, 16, 35, 38, 42, 44, 46, 49, 57, 60, 66, 67, 70, 72, 75, 75, 77, 79, 79, 80, 80, 97, 238, 255, 270, 270, 276, 276, 289, 290, 304, 313, 319, 337, 709, 713, 720, 732, 732, 736, 753, 755, 766, 774, 792, 815, 819, 820, 820, 826, 827, 828, 829, 830, 1760, 1760, 1768, 1770, 1780, 1790, 1798, 1807, 1811, 1816, 1821, 1843, 1846, 1849, 1850, 1858], "ζ = 1/4*": [11, 12, 19, 25, 31, 41, 43, 44, 46, 51, 57, 62, 64, 68, 68, 72, 74, 75, 76, 78, 79, 79, 80, 94, 239, 250, 267, 270, 280, 282, 285, 289, 302, 310, 326, 337, 710, 713, 724, 731, 731, 734, 751, 761, 763, 773, 797, 813, 818, 819, 822, 825, 826, 828, 829, 830, 1761, 1761, 1767, 1769, 1782, 1789, 1800, 1808, 1810, 1814, 1825, 1841, 1846, 1848, 1851, 1856], "ζ = 1/2": [20, 20, 21, 21, 41, 41, 45, 45, 49, 49, 58, 58, 65, 65, 70, 70, 74, 74, 77, 77, 78, 78, 85, 85, 243, 243, 268, 268, 284, 284, 285, 285, 304, 304, 334, 334, 713, 713, 730, 730, 730, 730, 755, 755, 768, 768, 806, 806, 818, 818, 825, 825, 825, 825, 830, 830, 1762, 1762, 1768, 1768, 1786, 1786, 1804, 1804, 1811, 1811, 1834, 1834, 1847, 1847, 1853, 1853]}}, "density_of_states": {"bin_width_cm-1": 100, "percent_of_modes": [33, 0, 11, 6, 0, 0, 0, 16, 12, 0, 0, 0, 0, 0, 0, 0, 0, 11, 12]}, "mean_frequency_cm-1": 686, "mean_frequency_by_element_cm-1": {"Cs": 50, "Ga": 114, "H": 988}, "debye_temperature_of_the_mean_frequency_K": 1316, "widest_gap_cm-1": 924, "branch_groups": [{"branches": 24, "range_cm-1": [0, 97], "kinetic_energy_percent": {"Cs": 50, "Ga": 47}}, {"branches": 12, "range_cm-1": [238, 337], "kinetic_energy_percent": {"H": 98}}, {"branches": 20, "range_cm-1": [709, 836], "kinetic_energy_percent": {"H": 98}}, {"branches": 16, "range_cm-1": [1760, 1858], "kinetic_energy_percent": {"H": 99}}], "zero_point_energy_meV_per_atom": 127.5, "vibrational_free_energy_meV_per_atom": {"50 K": 126, "100 K": 122, "200 K": 106, "298 K": 85, "600 K": -8, "1000 K": -177}, "vibrational_entropy_J_per_K_mol_atoms": {"50 K": 5.7, "100 K": 11.1, "200 K": 18.3, "298 K": 23.5, "600 K": 35.1, "1000 K": 45.6}, "isochoric_heat_capacity_J_per_K_mol_atoms": {"50 K": 6.6, "100 K": 9.0, "200 K": 11.9, "298 K": 14.3, "600 K": 18.9, "1000 K": 21.9}, "isochoric_specific_heat_at_298_K_J_per_g_K": 0.414, "mean_on_site_force_constant_N_per_m": {"Cs": 24, "Ga": 277, "H": 80}, "rms_displacement_along_one_axis_at_298_K_Å": null, "rms_displacement_along_one_axis_at_0_K_Å": null, "rms_displacement_by_axis_at_298_K_Å": null}, "ground_state": {"method": "r²SCAN", "program": "dft", "energy_above_hull_meV_per_atom": 0, "magnetic_order": "none"}, "notes_on_the_results": {"notes": ["The mode of 16 cm⁻¹ at Γ is within the calculation's noise of zero, and so might be imaginary.", "The zone's boundary is listed only where a wave doubles the cell. The softest mode there has 69% of its kinetic energy on Cs and 29% on Ga, and moves the atoms mostly along c. H moves furthest.", "A mode at Γ or on the zone's boundary is too soft, beside the calculation's noise, to be sure of its frequency or that it's real, so the displacements are unsettled and may be far off, and the sums at 50 to 200 K are less sure than the rest."]}, "run_times": {"this_property": ["r²SCAN single point (24 atoms, 32 k-points): 20 s on 4 vCPUs (AMD EPYC).", "r²SCAN single point, 93 runs: from 6 s (24 atoms, 32 k-points) to 21 s (48 atoms, 16 k-points) on 16 vCPUs (AMD EPYC), summing to 21 min.", "r²SCAN DFPT permittivity and Born charges with their ground state (24 atoms, 24 k-points, further k-points of its own for the field's response): 14 s on 16 vCPUs (AMD EPYC).", "phonopy, phonon spectrum and thermal properties from given force constants (24 atoms): 8 s on 4 vCPUs (Intel Xeon).", "phonopy, phonon density of states from given force constants (24 atoms): 3 s on 4 vCPUs (Intel Xeon).", "phonopy, phonon dispersion from given force constants (24 atoms): 2 s on 4 vCPUs (Intel Xeon).", "Together these used 5.7 vCPU-hours."]}}